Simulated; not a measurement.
{"formula": "La3Rh7Ir2", "space_group": "R-3m", "property": "plasma frequency and Fermi velocity", "method": {"name": "r²SCAN", "program": "The DFT code and BoltzTraP2 26.3.1", "known_error": "In our tests on 28 metals, its plasma frequencies missed the measured ones by 13% in the median and were mostly too high, most of all in the magnets Fe and FeSn, at 1.7 and 2.6 times the measured."}, "notes": ["BoltzTraP2 interpolated the bands from 663 irreducible k-points. The sums over the Fermi surface are at 300 K, without spin–orbit coupling. The plasma frequency is Drude's, unscreened. All electrons are taken to have one mean free path λ, which isn't calculated. Correlations that make electrons heavier are left out."], "values": {"plasma_frequency_eV": 3.27, "rms_fermi_velocity_1e5_m_per_s": 2.69, "resistivity_times_mean_free_path_1e-16_ohm_m2": 13.6, "lowest_plasma_frequency_eV": 2.96, "highest_plasma_frequency_eV": 3.41, "resistivity_times_mean_free_path_along_best_axis_1e-16_ohm_m2": 12.8, "resistivity_times_mean_free_path_along_worst_axis_1e-16_ohm_m2": 15.4}, "structure": {"cell": {"a": 5.343, "c": 26.545}, "sites": [["La", "3a", 0, 0, 0], ["La", "6c", 0, 0, 0.1383], ["Rh", "3b", 0, 0, 0.5], ["Rh", "18h", 0.165, 0.835, 0.4136], ["Ir", "6c", 0, 0, 0.3319]], "relaxed_in": "r²SCAN", "starting_structure": "a calculated one from the Alexandria database"}, "ground_state": {"method": "r²SCAN", "program": "dft", "energy_above_hull_meV_per_atom": 50, "magnetic_order": "none"}, "notes_on_the_results": {"notes": ["The plasma frequency is 3.41 eV in the ab plane and 2.96 along c, with a root mean square of 3.27. On their own k-mesh, these sums have 1.03 states per eV and atom at the Fermi level.", "The resistivity times λ is 12.8 × 10⁻¹⁶ Ω m² in the ab plane and 15.4 along c, with a harmonic mean of 13.6."]}, "run_times": {"this_property": ["r²SCAN single point with band energies (12 atoms, 242 k-points, bands at 48 k-points): 34 s on 4 vCPUs (Intel Xeon).", "r²SCAN single point with band energies, 6 runs (12 atoms, 242 k-points): from 11 s (bands at 98 k-points) to 75 s (bands at 663 k-points) on 16 vCPUs, summing to 3.1 min.", "BoltzTraP2, band interpolation and Boltzmann transport, 4 runs (12 atoms, 8 bands): from 4 s (48 irreducible k-points) to 6 s (663 irreducible k-points) on 4 vCPUs (AMD EPYC), summing to 18 s.", "Together these used 53 vCPU-minutes."]}}